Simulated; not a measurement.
{"formula": "NaTlS2O7", "space_group": "P-1", "property": "electric field gradients and quadrupole couplings", "method": {"name": "r²SCAN", "program": "dft", "known_error": "In our tests on 74 crystals, 83 quadrupole couplings of various elements lay typically 10% from the measured ones, and within 25% four times in five, though small ones can be far off."}, "notes": ["The gradients are for atoms at rest. Vzz is the tensor's principal value of largest size. A coupling is the size of eQVzz/h, for the isotope's tabulated quadrupole moment Q (Stone, IAEA, INDC(NDS)-0833, 2021). A site's number counts its element's sites in the structure's order.", "Spin–orbit coupling is left out, which can move the gradients at and beside Tl. In our tests it moved some heavy elements' by next to nothing, and Bi's in Bi₂Se₃ by over half.", "We haven't compared a gradient at Tl with measurement, so the known error doesn't cover it.", "The remaining notes are on the crystal's structure and ground state.", "The gap in r²SCAN is typically 20 to 30% too narrow, by our tests.", "With spin–orbit coupling a gap in r²SCAN is usually too narrow, so it needn't be nearer the real one than the gap without."], "caution": "Some of these results are doubtful; see the notes after them.", "structure": {"cell": {"a": 5.955, "b": 7.274, "c": 7.587, "alpha": 100.46, "beta": 90.82, "gamma": 93.68}, "sites": [["Na", "2i", 0.2014, 0.1458, 0.3981], ["Tl", "2i", 0.2211, 0.2836, 0.9268], ["S", "2i", 0.2806, 0.6723, 0.4167], ["S", "2i", 0.2957, 0.7844, 0.8058], ["O", "2i", 0.0963, 0.8902, 0.8074], ["O", "2i", 0.1104, 0.8068, 0.4092], ["O", "2i", 0.2251, 0.4878, 0.3135], ["O", "2i", 0.2721, 0.6253, 0.6222], ["O", "2i", 0.2974, 0.6683, 0.9421], ["O", "2i", 0.4931, 0.25, 0.6027], ["O", "2i", 0.4958, 0.1046, 0.2042]], "relaxed_in": "r²SCAN", "starting_structure": "a guess, made by putting other elements into another crystal's structure, and relaxing or resizing it with learned potentials"}, "values": {"sites": {"Na": {"Vzz_1e21_V_per_m2": -1.1, "asymmetry": 0.88, "Vzz_axis": "at 35° to its shortest bond (to O)", "isotope": "23Na", "quadrupole_coupling_size_MHz": 2.77, "highest_NQR_line_MHz": 1.55}, "Tl": {"Vzz_1e21_V_per_m2": -5.38, "asymmetry": 0.25}, "S1": {"Vzz_1e21_V_per_m2": 8.24, "asymmetry": 0.17, "isotope": "33S", "quadrupole_coupling_size_MHz": 13.8, "highest_NQR_line_MHz": 6.94}, "S2": {"Vzz_1e21_V_per_m2": 7.7, "asymmetry": 0.06, "isotope": "33S", "quadrupole_coupling_size_MHz": 12.9, "highest_NQR_line_MHz": 6.47}, "O1": {"Vzz_1e21_V_per_m2": 12.9, "asymmetry": 0.16, "isotope": "17O", "quadrupole_coupling_size_MHz": 7.97, "highest_NQR_line_MHz": 2.38}, "O2": {"Vzz_1e21_V_per_m2": 13.2, "asymmetry": 0.19, "isotope": "17O", "quadrupole_coupling_size_MHz": 8.16, "highest_NQR_line_MHz": 2.43}, "O3": {"Vzz_1e21_V_per_m2": 12.9, "asymmetry": 0.3, "isotope": "17O", "quadrupole_coupling_size_MHz": 8.01, "highest_NQR_line_MHz": 2.36}, "O4": {"Vzz_1e21_V_per_m2": 17.1, "asymmetry": 0.78, "isotope": "17O", "quadrupole_coupling_size_MHz": 10.6, "highest_NQR_line_MHz": 2.9}, "O5": {"Vzz_1e21_V_per_m2": 12.6, "asymmetry": 0.2, "isotope": "17O", "quadrupole_coupling_size_MHz": 7.83, "highest_NQR_line_MHz": 2.33}, "O6": {"Vzz_1e21_V_per_m2": 13.1, "asymmetry": 0.28, "isotope": "17O", "quadrupole_coupling_size_MHz": 8.12, "highest_NQR_line_MHz": 2.4}, "O7": {"Vzz_1e21_V_per_m2": 12.7, "asymmetry": 0.16, "isotope": "17O", "quadrupole_coupling_size_MHz": 7.88, "highest_NQR_line_MHz": 2.35}}}, "ground_state": {"method": "r²SCAN", "program": "dft", "energy_above_hull_meV_per_atom": 0, "magnetic_order": "none"}, "notes_on_the_results": {"notes": ["Where the asymmetry is near 1, Vzz's sign and axis say little."]}, "run_times": {"this_property": ["r²SCAN single point with electric field gradients (22 atoms, 120 k-points): 17 s on 16 vCPUs (Intel Xeon)."]}}